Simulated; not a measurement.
{"formula": "Na2Bi5AuO11", "space_group": "P4/mbm", "property": "Bader charges", "method": {"name": "r²SCAN, with Bader's analysis of the density", "program": "our DFT code", "known_error": "In our tests on over 100 crystals, our DFT code's and VASP's mean charges of an element differed by 0.01 e in the median, and by about 0.3 e at most, in perchlorates, where our DFT code's match a calculation with all the electrons."}, "notes": ["Sites are numbered by element in the order of the structure's list, and are given only where an element's atoms differ by 0.05 e or more.", "A Bader charge is not an oxidation state: in a salt it's usually smaller, and in an alloy it also counts how the atoms share the space.", "Our own script averages the atoms' charges, and gives any maximum of the density on a bond between two like atoms of a non-metal or metalloid to those atoms.", "The values leave out spin–orbit coupling.", "The remaining notes are on the crystal's structure and ground state.", "In our tests on compounds of Rh, Ir, Pd, Pt or Au with oxygen or a halogen, the gap in r²SCAN was typically 30 to 50% narrower than HSE06's, which may itself be too wide.", "With spin–orbit coupling a gap in r²SCAN is usually too narrow, so it needn't be nearer the real one than the gap without."], "caution": "The crystal's structure or ground state is in some doubt; see the notes after the results.", "values": {"mean_charges_e": {"Na": 0.89, "Bi": 2.08, "Au": 1.0, "O": -1.2}, "charges_of_unlike_sites_e": {"Bi1": 2.76, "Bi2": 1.9, "O1": -1.25, "O2": -1.25, "O3": -1.23, "O4": -1.11}, "mean_basin_volumes_Å3": {"Na": 9.0, "Bi": 18.4, "Au": 18.1, "O": 14.9}}, "structure": {"cell": {"a": 12.279, "c": 3.875}, "sites": [["Na", "4g", 0.206, 0.706, 0], ["Bi", "2d", 0, 0.5, 0], ["Bi", "8j", 0.0475, 0.2305, 0.5], ["Au", "2a", 0, 0, 0], ["O", "2c", 0, 0.5, 0.5], ["O", "4h", 0.2907, 0.7907, 0.5], ["O", "8i", 0.0025, 0.6706, 0], ["O", "8i", 0.1093, 0.1222, 0]], "relaxed_in": "r²SCAN", "starting_structure": "a measured one from the Crystallography Open Database"}, "ground_state": {"method": "r²SCAN", "program": "our DFT code", "energy_above_hull_meV_per_atom": 67, "magnetic_order": "none"}, "notes_on_the_results": {"notes": ["The remaining notes are on the crystal's structure and ground state.", "The ground state's band edges weren't searched for again with spin–orbit coupling, so its gap with that may be too wide."]}, "run_times": {"this_property": ["Our DFT code, r²SCAN single point with Bader charges (38 atoms, 90 k-points): 35 s on 16 vCPUs (AMD EPYC)."]}}